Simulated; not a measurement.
{"formula": "Cs2OsP2", "space_group": "Ibam", "property": "optical response and colour of a metal", "method": {"name": "r²SCAN+rVV10", "program": "dft", "known_error": "In our tests on 21 metals, its reflectance near 633 nm missed the measured one by 4 percentage points in the median, but by 19 to 28 in copper, TiN and AuAl₂, and in an earlier test by 38 in VN."}, "notes": ["The spectrum is that of independent particles, without local fields or spin–orbit coupling. The free electrons' damping isn't calculated, but taken as 0.1 eV. The transitions between bands are smeared by 0.1 eV, and their lifetimes, which would smooth peaks and dips, are left out.", "A reflectance is a flat surface's at normal incidence, and the colour is that of its mirror reflection in daylight. They and ε are means over polarisations. The film is free-standing and has that mean ε, and the sunlight is AM1.5G. The sphere is far smaller than the wavelength, and a value for a range is a mean over photon energy. The dip is the lowest clear local minimum from 390 to 750 nm, and its place is only rough.", "The lowest plasmon is taken as the first energy at which ε₁ rises through zero with an ε₂ under 2, or under 5 if that zero is sharp. The strongest peak of energy loss can lie far higher."], "caution": "Some of these results are doubtful; see the notes after them.", "structure": {"cell": {"a": 7.746, "b": 13.919, "c": 5.934}, "sites": [["Cs", "8j", 0.1524, 0.3456, 0], ["Os", "4a", 0, 0, 0.25], ["P", "8j", 0.1592, 0.087, 0]], "relaxed_in": "r²SCAN+rVV10", "starting_structure": "a guess, made by putting other elements into another crystal's structure, and relaxing or resizing it with learned potentials"}, "values": {"unscreened_plasma_energy_of_free_electrons_eV": 2.19, "least_unscreened_plasma_energy_over_polarisations_eV": 0.68, "polarisation_of_plasmon_and_onset": "along c", "lowest_plasmon_eV": 5.49, "interband_onset_eV": null, "reflectance_percent": {"450 nm": 28, "550 nm": 25, "633 nm": 21, "650 nm": 20}, "permittivity_at_633_nm": {"ε1": 7.1, "ε2": 1.8}, "dip_in_reflectance": {"wavelength_nm": 700, "reflectance_percent": 19}, "interband_ε2": {"0.5 eV": 2.8, "0.75 eV": 1.4, "1 eV": 1.7, "1.25 eV": 1.7, "1.5 eV": 2.0, "2 eV": 1.9, "3 eV": 6.7, "5 eV": 3.8}, "colour_CIELAB": {"L*": 56, "a*": -2, "b*": -6, "C*": 6}, "sunlight_absorbed_by_an_opaque_piece_percent": 73, "daylight_through_a_10_nm_film_percent": 67, "width_of_hyperbolic_range_eV": 0.62, "absorption_of_a_small_sphere_in_water_um2_per_um3": {"400 to 700 nm": 7.1, "700 to 1350 nm": 7.6}, "mean_interband_ε2_from_800_to_2500_nm": 1.7}, "ground_state": {"method": "r²SCAN+rVV10", "program": "dft", "energy_above_hull_meV_per_atom": 64, "magnetic_order": "none"}, "notes_on_the_results": {"notes": ["The free electrons' plasma energy is 2.19 eV (0.7 along a, 0.7 along b and 3.7 along c). The plasmon is given for light polarised along c, where the crystal conducts best. That polarisation's ε₁ first rises through zero at 1.34 eV, but with an ε₂ of 3.5 that is too damped to count as a plasmon. With such a loss a zero counts only if its width is under a fifth of its energy, and this one's width is 0.72 eV. The lowest zero that is sharp, or has little loss, is the plasmon at 5.49 eV. By axis, the lowest plasmons are: none under 8 eV (a zero at 0.21 eV is too damped) along a, none under 8 eV (a zero at 0.25 eV is too damped) along b and 5.49 eV (a zero at 1.34 eV is too damped) along c.", "Up to 8 eV, the mean ε₂ of the transitions between bands has local peaks of 2.2 at 1.4 eV, 11 at 3.4 eV, 5.8 at 4.5 eV and 5.5 at 5.5 eV. For light polarised along c, the ε₂ of the transitions between bands is already over 1 at 0.3 eV, the lowest energy that is looked at, so no onset is given. A clear window, in which it stays under 1 just above the plasmon, is looked for only where the plasmon lies under 5 eV.", "At 633 nm, by axis, ε is 8.4 + 2.0i along a, 8.1 + 2.3i along b and 4.7 + 1.1i along c. Depending on the polarisation, it reflects 25% along a, 24% along b and 14% along c, a contrast of 10 points by the unrounded values.", "Between 0.5 and 5 eV, a small sphere of it in water absorbs with its most prominent peak at 4.89 eV, where its cross-section for each volume is 64 μm² per μm³ and ε is −2.4 + 3.6i for the polarisation that absorbs most. The sphere's plasmon needs ε₁ near −3.5 and a small ε₂.", "From 0.47 eV to 1.09 eV the crystal is hyperbolic: ε₁ is negative for one polarisation and positive for another, and in both larger in size than ε₂. The loss matters least at 0.56 eV, where ε is 4.2 + 1.2i along a, 3.6 + 1.5i along b and −36 + 11i along c. Its lower end is set by the positive ε₁, and just beyond it ε is 2.8 + 2.8i along a. Its upper end is set by the negative ε₁, and just beyond it ε is −4.1 + 4.1i along c.", "Its free electrons move almost only along one direction. Such a metal often opens a gap by a Peierls distortion, which needs a larger cell or less symmetry than the relaxation allows."]}, "run_times": {"this_property": ["r²SCAN+rVV10 single point with independent-particle optics (10 atoms, 240 k-points, 120-point k-mesh for the optics, 141 bands, k·p interpolation between the k-points): 45 s on 16 vCPUs (Intel Xeon)."]}}